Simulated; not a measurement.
{"step": "Si• + HF → Si–F + H", "site": "a dangling bond on Si, backed by three O", "place": "3.6 Å into the amorphous SiO₂ from interface 2, strained Si₀.₅Ge₀.₅(001) under SiO₂", "stack": "SiO₂ on strained Si₀.₅Ge₀.₅(001)", "series": ["a molecule that passivates one dangling bond and frees an H atom (at H113, a dangling bond on Si, backed by three O) in a stack of SiO₂ on strained Si₀.₅Ge₀.₅(001), by the molecule", "the step X• + HF → X–F + H (X is the site's own atom), at the dangling bonds in a stack of SiO₂ on strained Si₀.₅Ge₀.₅(001)", "X• + HF → X–F + H (X is the site's own atom), at the dangling bond that H113 leaves in a stack of SiO₂ on Si(001) (model 3), and in stacks of the same bonding, by the channel's share of Ge"], "model": "The clean cell has 208 atoms and is 10.9 × 10.9 Å in the plane. It repeats 18 Å of Si₀.₅Ge₀.₅ and 12 Å of amorphous SiO₂, with no vacuum. In the plane the Si₀.₅Ge₀.₅ has r²SCAN's lattice constant of Si (a = 5.444 Å). The alloy is ordered, but its atoms that bond to the film's anions are all Si, and so are those that bear H. Its band edges are those of a 16-atom cell, which in r²SCAN lay within 0.06 eV (about 10% of the gap) of the mean of six random 64-atom ones. The film is one small, fully bonded network of about 2.2 g/cm³, which stands in for the glass. The channel's atoms with one, two and three bonds to O number 2, 5 and 2 at interface 1, and 2, 5 and 0 at interface 2. The cell has the bonds of a model of SiO₂ on Si(001). That is one of 48 networks that were annealed by switching bonds under a model of springs, with six H atoms on chosen sorts of site. The learned potential PET-MAD relaxed the lowest, and r²SCAN chose among eight for a low energy, a clean gap, a small field in the channel and a usual density. The cell was aged until 47 anneals and pushes with PET-MAD proposed nothing that r²SCAN put 0.01 eV lower. r²SCAN then relaxed its atoms and its period. A real interface has many local structures, and this is only one. The disorder of so small a cell leaves a built-in field of about 0.5 V/nm in the film, in HSE06, which shifts its levels with depth.", "method": "Plane-wave PAW DFT in our DFT code, with waves that fade out about a cutoff of 510 eV and end at 561, the one k-point (¼, ¼, ¼) and 0.01 eV of Gaussian smearing. A model of springs sketched routes for this step, with its possible partners and the sides from which they meet. A learned potential followed those, and proposed 4 routes. The meta-GGA r²SCAN took a single point at each one's top, and relaxed the ends of each, with all atoms free in a fixed lattice. It ran a climbing-image nudged elastic band of five inner images on 3 of them, and the one with about the lowest top is given, with a preference for the named bonds and for low ends. The screened hybrid HSE06 then relaxed that route's ends and band again. The values in the double range-separated hybrid HISS and the long-range corrected hybrid LC-ωPBE are single points on HSE06's structures. The values in r²SCAN+rVV10 and the GGA RPBE are single points on r²SCAN's structures. The periodic images of each stage's fitted dipole are removed by this study's own model of layered dielectrics. Every functional's start, top and end were solved with a search for lower electronic states. This is one step at one site of one model, and another mechanism can be lower. The energies have no vibrations, tunnelling or temperature.", "known_errors": "Against 10 measured activation energies of H₂'s reaction with dangling bonds and of the H's loss, with zero-point terms, HSE06 was 0.35 eV off on average (16% of their size). That missed our marks, but beat predicting no change between like cases. The others' mean misses were: HISS 0.36 eV (17%), r²SCAN 0.39 eV (18%). At the Si and Ge of a channel, its barriers counted from H₂ in the gas were on average 0.33 eV too low (21%), and its energies to free an H atom 0.48 eV too high (18%). Some of the measured barriers count from H₂ dissolved in the oxide, which could move that first error by 0.1 eV (6%) either way. Those are all in Si, SiGe, SiC or SiO₂, and no other material's, passivant's or step's energy was checked. In 162 cases drawn at random, a wider search from another seed found a top over 0.1 eV lower in r²SCAN for 11, by up to 1.05 eV (65% of its barrier). In 124 cases, VASP's r²SCAN barrier on the same structures differed by 0.01 eV on average (0.9%). A site alone was relaxed once from the clean stack's structure, with no search for lower forms. ", "notes": ["In HSE06 and r²SCAN the H that is given off ends bonded to Si1, and not as a free atom.", "In r²SCAN the path passes a well of at least 0.31 eV, so it is more than one step, and only one of its tops was climbed.", "In HSE06, HISS, LC-ωPBE, r²SCAN, r²SCAN+rVV10 and RPBE the end has spin or a change of bonds elsewhere in the stack. Its energy then depends on this thin cell, so no barrier or reaction energy uses it."], "conventions": "The reaction energy is the end's less the start's. Each is this route's own local minimum, with the reactants or the products side by side, and their lowest form can lie well under it. Atoms keep their numbers in the clean stack, but for added ones and the site's own H, which follow those, and z runs across the layers. Each near atom is given in one periodic image, so a bond may cross the cell's edge. An IAO charge is an atom's charge in our DFT code's intrinsic atomic orbitals.", "bonds_in_HSE06": {"broken": ["Si1–Ge9", "F209–H210"], "formed": ["Si1–H210", "Si112–F209"]}, "barrier_eV": {"HSE06": 1.09, "HISS": 1.21, "LC-ωPBE": 1.09, "r²SCAN": 1.0, "r²SCAN+rVV10": 1.01, "RPBE": 0.92}, "eV over the neutral dangling bond alone and HF in the gas": {"start": {"HSE06": -0.32, "HISS": -0.37, "LC-ωPBE": -0.29, "r²SCAN": -0.45, "r²SCAN+rVV10": -0.58, "RPBE": -0.05}, "top": {"HSE06": 0.77, "HISS": 0.85, "LC-ωPBE": 0.8, "r²SCAN": 0.55, "r²SCAN+rVV10": 0.43, "RPBE": 0.86}}, "eV over the neutral passivated site alone and a free H atom": {"start": {"HSE06": 0.67, "HISS": 0.78, "LC-ωPBE": 0.77, "r²SCAN": 0.59, "r²SCAN+rVV10": 0.52, "RPBE": 0.62}, "top": {"HSE06": 1.77, "HISS": 1.99, "LC-ωPBE": 1.86, "r²SCAN": 1.6, "r²SCAN+rVV10": 1.53, "RPBE": 1.54}}, "reaction_energy_between_the_separated_parts_eV": {"HSE06": -0.99, "HISS": -1.14, "LC-ωPBE": -1.07, "r²SCAN": -1.05, "r²SCAN+rVV10": -1.1, "RPBE": -0.68}, "agreement_of_the_functionals": {"spread_of_the_barrier": "0.29 eV, or 27% of HSE06's barrier"}, "paths": {"HSE06": {"distance_along_it_angstrom": [0.0, 2.74, 4.59, 6.93, 9.08, 11.16, 13.24], "uncorrected_energy_eV": [0.0, 0.09, 0.14, 0.12, 1.09, -0.37, -1.79], "lengths_angstrom": {"Si1–Ge9": [2.36, 2.36, 2.36, 2.36, 2.36, 2.37, 3.17], "Si1–H210": [6.95, 6.9, 7.28, 5.78, 5.22, 3.76, 1.48], "Si112–F209": [3.18, 3.31, 3.72, 3.37, 2.03, 1.58, 1.58], "F209–H210": [0.95, 0.94, 0.94, 0.94, 1.22, 2.33, 3.33]}}, "r²SCAN": {"distance_along_it_angstrom": [0.0, 1.87, 3.97, 6.07, 7.98, 9.88, 11.27], "uncorrected_energy_eV": [0.0, 0.47, 0.16, 1.0, -0.4, -0.57, -1.92], "lengths_angstrom": {"Si1–Ge9": [2.36, 2.36, 2.36, 2.36, 2.37, 2.36, 3.15], "Si1–H210": [6.98, 5.89, 5.88, 5.24, 4.76, 2.97, 1.48], "Si112–F209": [3.28, 3.02, 3.32, 2.06, 1.58, 1.58, 1.58], "F209–H210": [0.95, 0.93, 0.95, 1.22, 2.22, 2.65, 3.29]}}}, "hydrogen's_vibrations_in_r²SCAN": {"moving_atoms_with_all_others_held": ["H210"], "harmonic_modes_per_cm": {"start": [704, 827, 3347], "top": ["460i", 483, 1459], "end": [803, 861, 2191]}, "zero_point_energy_to_add_eV": {"barrier": {"H": -0.182, "D": -0.129}, "reverse_barrier": {"H": -0.119, "D": -0.084}, "reaction_energy": {"H": -0.063, "D": -0.045}}}, "rates": {"about": "Estimates as (kT/h) exp(−barrier/kT), with any zero-point term above, and with no entropy or tunnelling. They are for atoms that already lie as at that end, so the supply of a reactant isn't in them. A barrier under 0.15 eV has none, nor has a path with no top between its ends, or an end that is held or that lies over a dip. The isotope ratio is from the harmonic partition functions of the modes above. An error of 0.1 eV is a factor of 18 at 125 °C, and of 6 at 400 °C.", "forward at 125 °C": {"log10_per_second": {"HSE06": 1.4, "HISS": -0.1, "LC-ωPBE": 1.4, "r²SCAN": 2.6, "r²SCAN+rVV10": 2.4, "RPBE": 3.6}, "spread_in_decades": 3.7, "rate_over_that_with_D_for_every_moving_H": 4.7}, "forward at 400 °C": {"log10_per_second": {"HSE06": 6.3, "HISS": 5.5, "LC-ωPBE": 6.3, "r²SCAN": 7.0, "r²SCAN+rVV10": 6.9, "RPBE": 7.6}, "spread_in_decades": 2.1, "rate_over_that_with_D_for_every_moving_H": 2.6}}, "electrons_in_HSE06": {"gap of Si₀.₅Ge₀.₅, eV": 0.74, "start": {"iao_charges": {"F209": -0.54, "H210": 0.46, "Si112": 1.41}, "hirshfeld_spins": {"Si112": 0.69}, "localised orbitals over the valence edge of Si₀.₅Ge₀.₅": [{"eV": -1.18, "spin": "up", "filling": 1.0, "largest_shares": {"Si112": 0.39, "O151": 0.07, "O199": 0.06}}]}, "top": {"iao_charges": {"F209": -0.46, "H210": 0.17, "Si112": 1.65}, "hirshfeld_spins": {"F209": 0.33, "Si112": 0.27, "H210": 0.23, "O151": 0.08}, "localised orbitals over the valence edge of Si₀.₅Ge₀.₅": [{"eV": -1.94, "spin": "up", "filling": 1.0, "largest_shares": {"H210": 0.34, "F209": 0.23, "Si112": 0.11, "O151": 0.1}}, {"eV": 1.44, "spin": "down", "filling": 0.0, "largest_shares": {"H210": 0.31, "F209": 0.23, "Si112": 0.13, "O151": 0.07}}]}, "end": {"iao_charges": {"F209": -0.55, "H210": -0.15, "Si112": 1.92}, "hirshfeld_spins": {"Ge9": 0.44, "Si1": 0.07}}}, "ends_in_HSE06": {"start": [{"atom": "F209", "bonds_angstrom": {"H210": 0.946}}, {"atom": "H210", "bonds_angstrom": {"F209": 0.946}}, {"atom": "Si112", "bonds_angstrom": {"O195": 1.621, "O199": 1.63, "O151": 1.652}, "bond_angles_degrees": [104.5, 109.3, 111.4]}], "end": [{"atom": "F209", "bonds_angstrom": {"Si112": 1.575}}, {"atom": "H210", "bonds_angstrom": {"Si1": 1.48}}, {"atom": "Si112", "bonds_angstrom": {"F209": 1.575, "O195": 1.599, "O199": 1.607, "O151": 1.622}, "bond_angles_degrees": [107.2, 107.6, 108.3, 108.7, 111.1, 113.9]}]}, "near_atoms_in_HSE06_angstrom": {"start": {"H210": [-1.76, 1.56, -2.07], "F209": [-1.95, 0.73, -1.65], "Si112": [-0.86, -1.29, 0.54], "O151": [0.25, -2.34, 1.18], "O199": [-1.93, -0.8, 1.66], "O195": [-1.63, -2.15, -0.6], "O143": [2.44, -1.9, -0.16], "O178": [0.14, 2.8, 1.47], "O202": [2.39, 1.62, 1.9], "Si130": [1.55, -3.06, 0.55], "O162": [-2.25, 2.89, 0.31], "Si129": [-2.87, 0.03, 2.69], "Si133": [1.59, 3.0, 2.15], "Si121": [-2.33, -2.7, -1.92], "O161": [2.1, -0.51, 3.47], "H115": [-0.97, 3.51, -2.02], "O145": [-2.19, -1.67, -3.14], "Si120": [3.16, 0.39, 2.63], "O114": [-1.38, 3.0, -2.72], "O148": [-0.26, 4.38, -0.55], "O154": [-2.03, 0.48, 3.99], "Si136": [-3.73, 2.4, 0.78], "H111": [-0.52, 2.43, 3.87], "O150": [-4.58, 1.63, -0.34], "Si4": [1.49, -1.26, 4.78], "O187": [1.42, 3.31, 3.73], "Si1": [-1.13, 1.53, 4.85], "O192": [-2.31, 0.0, -5.14], "Si124": [-1.2, 3.48, -4.28], "O149": [-5.16, 1.11, -2.82], "Si10": [0.35, 0.29, 6.16], "O177": [-2.36, 2.7, -5.07], "Ge9": [-2.34, 2.94, 6.32]}, "top, those over 0.1 Å from the start": {"H210": [0.0, 0.0, 0.0], "F209": [-1.01, 0.36, -0.57], "H115": [-1.06, 3.37, -2.06], "O145": [-2.22, -1.58, -3.09], "O114": [-1.53, 3.0, -2.82], "O177": [-2.34, 2.77, -5.22]}, "end, those over 0.1 Å from the start": {"H210": [0.19, 0.9, 3.16], "F209": [-0.18, -0.07, -0.01], "O161": [2.21, -0.59, 3.51], "H115": [-1.05, 3.37, -2.08], "O145": [-2.24, -1.57, -3.11], "O114": [-1.5, 2.99, -2.83], "H111": [-0.96, 2.74, 4.21], "Si1": [-0.7, 1.29, 4.28], "O177": [-2.35, 2.78, -5.22], "Ge9": [-2.33, 2.95, 6.42]}}, "other_routes_in_r²SCAN": ["Its top lies 0.04 eV over the given one's.", "Its top lies 0.07 eV over the given one's."], "run_times": ["r²SCAN relaxation in our DFT code (208 atoms): 57 s on 16 vCPUs (AMD EPYC).", "r²SCAN single point with a search for lower states in our DFT code, 6 runs (207 to 209 atoms): 113 to 284 s each on 16 vCPUs (AMD EPYC, Intel Xeon).", "sketches of the reaction's routes from a model of springs: 4 s on 2 vCPUs (AMD EPYC).", "searches for saddles and their ends with a learned potential, and not DFT (209 atoms): 68 s on one shared H100.", "r²SCAN single point in our DFT code, 4 runs (209 atoms): 76 to 232 s each on 16 vCPUs (AMD EPYC).", "r²SCAN relaxation of a reaction's end in our DFT code, 10 runs (207 to 209 atoms): 115 to 2,153 s each on 16 vCPUs (AMD EPYC 9755, Intel Xeon, Intel Xeon 6975P-C, Intel Xeon Platinum 8488C).", "r²SCAN elastic band in our DFT code, 3 runs (209 atoms): 3,008 to 3,672 s each on 32 vCPUs (AMD EPYC 9755).", "HSE06 relaxation in our DFT code (208 atoms): 292 s on 16 vCPUs (AMD EPYC).", "HSE06 single point with a search for lower states in our DFT code, 2 runs (207 to 208 atoms): 31 to 32 s each on one H200.", "HSE06 relaxation of a reaction's end in our DFT code, 3 runs (208 to 209 atoms): 350 to 1,615 s each on 16 vCPUs (AMD EPYC 9755, Intel Xeon).", "HSE06 elastic band in our DFT code (209 atoms): 526 s on one H100.", "HSE06 single point with a search for lower states in our DFT code, 3 runs (209 atoms): 733 to 2,101 s each on 32 vCPUs (AMD EPYC 9755, Intel Xeon).", "HSE06 relaxation of a reaction's end in our DFT code (207 atoms): 20 s on one H200.", "HSE06 single point with a search for lower states in our DFT code (208 atoms): 34 s on one H100.", "HISS single point with a search for lower states in our DFT code, 3 runs (209 atoms): 916 to 1,048 s each on 32 vCPUs (AMD EPYC, Intel Xeon).", "HISS single point with a search for lower states in our DFT code, 2 runs (208 atoms): 48 to 64 s each on one H100.", "HISS single point with a search for lower states in our DFT code (207 atoms): 45 s on one H200.", "RPBE single point with a search for lower states in our DFT code, 6 runs (207 to 209 atoms): 84 to 425 s each on 16 vCPUs (AMD EPYC, Intel Xeon).", "r²SCAN+rVV10 single point with a search for lower states in our DFT code, 6 runs (207 to 209 atoms): 103 to 631 s each on 16 vCPUs (AMD EPYC, AMD EPYC 9755, Intel Xeon).", "LC-ωPBE single point with a search for lower states in our DFT code, 2 runs (209 atoms): 2,544 to 2,960 s each on 32 vCPUs (AMD EPYC 9755, Intel Xeon).", "LC-ωPBE single point with a search for lower states in our DFT code, 2 runs (207 to 208 atoms): 62 to 71 s each on one H200.", "LC-ωPBE single point with a search for lower states in our DFT code, 2 runs (208 to 209 atoms): 68 to 87 s each on one H100.", "r²SCAN displacements of hydrogen in our DFT code, 3 runs (209 atoms): 410 to 538 s each on 16 vCPUs (Intel Xeon)."]}